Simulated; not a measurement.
{"formula": "IrPt2", "space_group": "I4/mmm", "property": "orbital make-up of the electronic states", "method": {"name": "r²SCAN, with Löwdin's projections of the states", "program": "our DFT code", "known_error": "In our tests on 61 crystals, our DFT code and VASP agreed within 0.05 eV on a centre and 1 point on a share nine times in ten, but another choice of orbitals often changes a share by 10 to 60% of itself, and typically moves a centre by 0.1 eV, or by 0.3 for an early metal's d and 0.7 for a metal's p."}, "notes": ["Our DFT code projects the states on free atoms' orbitals, made orthogonal by Löwdin's method, and our own script averages over energy, so counts and shares are approximate.", "A shell's centre is the mean energy of the middle 80% of its filled states, over all its element's atoms, and its marks are the means around their 10% and 90% points. Its count includes its share of the bonds, so a formally empty shell has one too.", "Energies are from the Fermi level, and states are counted down to −12 eV. A shell may have gaps between its marks, so its centre is a mean and needn't be a level. Weight in a distant band can pull a mark far out, and the centre too.", "Densities of states are of both spins, and are converged to about 5%, except beside narrow peaks and in dips. Those at the Fermi level are averaged over about 0.1 eV, so beside a steep edge they take in its tail.", "The rest of the states lies in shells that aren't named, such as most elements' outer s, or in no orbital, as between the atoms. Most metals' empty p shells aren't projected on, so their neighbours' counts and shares take in part of that weight.", "These states are calculated without spin–orbit coupling, which would split Ir 5d and Pt 5d."], "structure": {"cell": {"a": 2.768, "c": 11.695}, "sites": [["Ir", "2a", 0, 0, 0], ["Pt", "4e", 0, 0, 0.337]], "relaxed_in": "r²SCAN", "starting_structure": "a calculated one from the Alexandria database"}, "values": {"filled_shells": {"Ir 5d": {"electrons_per_atom": 7.9, "centre_eV": -3.52, "lower_mark_eV": -6.6, "upper_mark_eV": -0.5}, "Pt 5d": {"electrons_per_atom": 8.9, "centre_eV": -3.86, "lower_mark_eV": -6.6, "upper_mark_eV": -1.0}}, "states_at_the_fermi_level_per_eV_per_atom": 1.74, "mean_states_per_eV_per_atom_in_ranges_from_the_fermi_level": {"−1.5 to 0 eV": 1.04, "−0.3 to 0 eV": 1.46, "0 to 0.3 eV": 1.69, "0 to 1.5 eV": 0.77}, "shares_at_the_fermi_level_percent": {"Pt 5d": 54, "Ir 5d": 42, "the rest": 3}, "states_at_the_fermi_level_per_eV_per_atom_of_its_element": {"Ir 5d": 2.21, "Pt 5d": 1.41}}, "ground_state": {"method": "r²SCAN", "program": "our DFT code", "energy_above_hull_meV_per_atom": 82, "magnetic_order": "none"}, "notes_on_the_results": {"notes": ["Within 1.5 eV of the Fermi level the density of states, per eV and atom and averaged over about 0.1 eV, is highest (1.76) at +0.10 eV. It stays above half of that from −0.53 to +0.53 eV. Within 1.5 eV of the Fermi level it is lowest (0.30) at the upper end of that range."]}, "run_times": {"this_property": ["Our DFT code, r²SCAN single point with density of states (3 atoms, 13×13×13 k-mesh, 24×24×24 k-mesh for the density of states): 44 s on 4 vCPUs (Intel Xeon)."]}}